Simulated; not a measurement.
{"formula": "LaMgIrSi2", "space_group": "I-4m2", "property": "relaxed structure and formation energy", "method": {"name": "r²SCAN", "program": "dft", "known_error": "On alloys and other crystals with few anions or none in our tests, it missed measured formation enthalpies by 0.05 eV per atom and volumes by 1.5% on average. Its competing phases and elements may have used any of our builds. Put on one zero, their energies agreed within 0.13 meV per atom in nine of ten, but about one magnetic run in fifty ended in another state."}, "notes": ["A learned potential took the relaxation's first steps, and DFT finished it. No distortion of lower symmetry was looked for, except any that an order of spins or orbitals brings, so the crystal may be unstable against one.", "The values with spin–orbit coupling rest on a further run, with no atom moved. All the others leave it out.", "The hull is built from a list of measured and predicted phases of these elements, in the same method. Most of those were relaxed by a learned potential and then loosely by DFT, which in a few left the potential's cell as it was.", "In our tests the cohesive energies of 22 transition metals missed by 0.4 eV per atom on average, and a compound carries its elements' errors in proportion.", "The states at the Fermi level are averaged over about 0.1 eV.", "The formation energy is relative to double hcp La, hcp Mg, fcc Ir and diamond Si."], "structure": {"cell": {"a": 4.158, "c": 10.799}, "sites": [["La", "2a", 0, 0, 0], ["Mg", "2c", 0, 0.5, 0.25], ["Ir", "2d", 0, 0.5, 0.75], ["Si", "4e", 0, 0, 0.3858]], "relaxed_in": "r²SCAN", "before_relaxation": {"source": "a calculated one from the Open Quantum Materials Database", "space_group": "I-4m2", "cell": {"a": 4.16, "c": 10.851}, "sites": [["La", "2a", 0, 0, 0], ["Mg", "2c", 0, 0.5, 0.25], ["Ir", "2d", 0, 0.5, 0.75], ["Si", "4e", 0, 0, 0.3872]]}}, "values": {"formation_energy_eV_per_atom": -0.771, "energy_above_hull_meV_per_atom": 81, "cohesive_energy_eV_per_atom": 5.19, "band_gap_eV": 0.0, "states_at_fermi_level_per_eV_per_atom": 0.38, "unenhanced_sommerfeld_coefficient_mJ_per_K2_per_mol_of_atoms": 0.9, "density_g_per_cm3": 7.32, "volume_Å3_per_atom": 18.67, "magnetic_order": "none", "formation_energy_with_spin_orbit_eV_per_atom": -0.769, "band_gap_with_spin_orbit_eV": 0.0, "states_at_fermi_level_with_spin_orbit_per_eV_per_atom": 0.45, "dimensions_of_bonding": 3, "is_polar": false, "nearest_neighbours_Å": {"Si–Si": 2.47, "Ir–Si": 2.54, "Mg–Si": 2.54, "La–Si": 3.19}, "neighbours": {"La": "8 Si at 3.19 Å, 4 Mg at 3.41 Å and 4 Ir at 3.41 Å", "Mg": "4 Si at 2.54 Å, 4 Ir at 2.94 Å and 4 La at 3.41 Å", "Ir": "4 Si at 2.54 Å, 4 Mg at 2.94 Å and 4 La at 3.41 Å", "Si": "1 Si at 2.47 Å, 2 Mg at 2.54 Å, 2 Ir at 2.54 Å and 4 La at 3.19 Å"}, "lowest_mixture_of_other_formulas": [{"formula": "La2IrSi3", "space_group": "P6/mmm", "share_of_atoms": 0.6, "formation_energy_eV_per_atom": -0.992, "structure_is_by_analogy": true}, {"formula": "Mg2IrSi", "space_group": "P6_3/mmc", "share_of_atoms": 0.4, "formation_energy_eV_per_atom": -0.642, "structure_is_from": "OQMD"}], "energy_above_that_mixture_meV_per_atom": 81}, "notes_on_the_results": {"notes": ["Another structure of this formula, one from our own calculations in space group P4/nmm, lies 73 meV per atom below the crystal. That structure has a formation energy of −0.844 eV per atom and 19.9 Å³ per atom, and is listed with 10 atoms in its primitive cell. On its own mesh of k-points, that structure's gap is zero in r²SCAN.", "No lower state came from starting with parallel or opposed spins."]}, "run_times": {"relaxation_and_ground_state": ["The learned potential PET-MAD, first guess at the structure, which DFT may not use (5 atoms): 15 s on 4 vCPUs (AMD EPYC).", "r²SCAN single point, 10 runs: from 5 s (5 atoms, 576 k-points, light settings) to 18 s (10 atoms, 200 k-points, spin-polarised, light settings) on 4 vCPUs (AMD EPYC), summing to 1.7 min.", "r²SCAN single point (10 atoms, 288 k-points, spin-polarised, light settings): 12 s on 16 vCPUs (AMD EPYC).", "r²SCAN relaxation (5 atoms, 400 k-points, 5 steps): 15 s on 4 vCPUs (AMD EPYC).", "r²SCAN single point with band energies (5 atoms, 512 k-points, bands at 210 k-points): 17 s on 4 vCPUs (AMD EPYC).", "r²SCAN single point with density of states (5 atoms, 243 k-points, 1,944-point k-mesh for the density of states): 7 s on 4 vCPUs (AMD EPYC).", "r²SCAN+SOC single point with density of states (5 atoms, 243 k-points, 1,944-point k-mesh for the density of states): 13 s on 16 vCPUs (AMD EPYC).", "Together these used 17 vCPU-minutes."]}}